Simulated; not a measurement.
{"formula": "Ce2Fe17H3", "space_group": "R-3m", "property": "magnetic ground state among collinear orders", "method": {"name": "r²SCAN", "program": "dft", "known_error": "On compounds of Ce, Yb and the actinides in our tests, it told rightly whether a magnet has a net moment or is an antiferromagnet in 29 of 41, and gave moments to 30 of 43 that have no magnetic order. Its competing phases and elements may have used any of our builds. Put on one zero, their energies agreed within 0.13 meV per atom in nine of ten, but about one magnetic run in fifty ended in another state."}, "notes": ["The moments are spins alone, and a site's is that within a sphere whose radius is about 0.4 of its atom's shortest bond.", "A label such as Fe1 counts that element's sites, in the structure's order.", "Moments that are too large can reverse the polarisation's sign, as they do in iron.", "r²SCAN leaves the 4f electron of trivalent Ce at the Fermi level, which can make an insulator a metal. A partly filled 4f shell has several states in r²SCAN, and a calculation can end in one that is up to 0.1 eV per atom above the lowest.", "In our tests r²SCAN made most magnetic metals' net moments too large, a few by over half. A weak moment can be several times too large, and even a large one may not be real.", "The moment on Ce is the spin alone, without the orbital moment, which opposes the spin and is usually larger.", "r²SCAN puts the magnetic metals Cr, Fe and Co too low in energy beside many of their compounds, so this crystal's energy above the hull may be too high."], "caution": "Some of these results are doubtful; see the notes after them.", "values": {"magnetic_order": "ferrimagnetic", "kind_of_order_is_decided_in_this_method": true, "net_moment_μB_per_formula_unit": 40.32, "magnetisation_T": 1.75, "site_moments_μB": {"Ce": -0.94, "Fe1": 2.91, "Fe2": 2.68, "Fe3": 2.54, "Fe4": 2.6}, "spin_polarisation_at_fermi_level_percent": -58, "list_of_orders": [{"order": "the ground state's order (spins opposed in none of the Fe1–Fe1 pairs at 2.40 Å, none of the Fe2–Fe4 pairs at 2.49 Å, none of the Fe4–Fe4 pairs at 2.54 Å, none of the Fe1–Fe2 pairs at 2.65 Å and all of the Ce–Fe1 pairs at 3.04 Å)", "energy_meV_per_magnetic_atom": 0}, {"order": "spins opposed in none of the Fe1–Fe1 pairs at 2.40 Å, 1/6 of the Fe2–Fe4 pairs at 2.49 Å, 1/3 of the Fe4–Fe4 pairs at 2.54 Å, none of the Fe1–Fe2 pairs at 2.65 Å and all of the Ce–Fe1 pairs at 3.04 Å", "energy_meV_per_magnetic_atom": 52}, {"order": "spins opposed in all of the Fe1–Fe1 pairs at 2.40 Å, none of the Fe2–Fe4 pairs at 2.49 Å, none of the Fe4–Fe4 pairs at 2.54 Å, half of the Fe1–Fe2 pairs at 2.65 Å and half of the Ce–Fe1 pairs at 3.04 Å", "energy_meV_per_magnetic_atom": 78}]}, "structure": {"cell": {"a": 8.666, "c": 12.399}, "sites": [["Ce", "6c", 0, 0, 0.3419], ["Fe", "6c", 0, 0, 0.0968], ["Fe", "9d", 0.5, 0, 0.5], ["Fe", "18f", 0.2817, 0, 0], ["Fe", "18h", 0.165, 0.835, 0.1766], ["H", "9e", 0.5, 0, 0]], "relaxed_in": "r²SCAN", "starting_structure": "a calculated one from the Materials Project"}, "ground_state": {"method": "r²SCAN", "program": "dft", "energy_above_hull_meV_per_atom": 112}, "notes_on_the_results": {"notes": ["By their coarse meshes of k-points, the list's energies can be several meV off.", "The polarisation is averaged over about 0.1 eV, and is negative since it favours the minority spin.", "Spins are parallel out to 2.72 Å, and opposed in all of the Ce–Fe1 pairs at 3.04 Å and in all of the Ce–Fe4 pairs at 3.12 Å.", "This is the lowest state found from 85 collinear starts. The list's distances and energies, per Ce or Fe atom, are from rougher runs with fewer k-points, on the structure relaxed from parallel spins. Some spins of a parallel start turned over by themselves, so there is no relaxed parallel state to compare with. The list leaves out further states, from +96 up."]}}